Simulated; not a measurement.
{"formula": "BaVO3", "space_group": "P1", "property": "effective masses", "method": {"name": "r²SCAN+U without spin–orbit coupling or phonons, as the bare bands' conductivity masses, averaged over each edge's carriers at 300 K", "program": "The DFT code and BoltzTraP2 26.3.1", "known_error": "We have no test on magnets or on bands as narrow as its electrons', whose masses depend strongly on the functional and the U, and whose real carriers often hop as small polarons."}, "notes": ["A carrier's mass is the harmonic mean over directions.", "The distance to the next band is the least at one k-point, among the states within 0.1 eV of the edge.", "The moments are held in their order, which a real crystal may have lost at 300 K. Another order, even of nearly the same energy, can halve or double a heavy mass.", "Values are capped at 50 mₑ. A heavier mass is only rough, and the interpolation's noise can make it far too light.", "These masses can depend strongly on the U, and with the same U two codes differed by a quarter in one of our tests. Real carriers in such a crystal may hop as small polarons, which are left out.", "The remaining notes are on the crystal's structure and ground state.", "In our tests on oxides, the gap in r²SCAN with a U missed measured ones by 0.5 eV on average, and was about as often too wide as too narrow.", "r²SCAN+U can choose the wrong magnetic order, or give one to a crystal that really has none.", "With a U, an order of the d orbitals can distort a crystal far more than it really does."], "caution": "Some of these results are doubtful; see the notes after them.", "structure": {"cell": {"a": 5.679, "b": 5.693, "c": 11.625, "alpha": 89.04, "beta": 89.88, "gamma": 60.17}, "sites": [["Ba", "1a", 0, 0, 0], ["Ba", "1a", 0.017, 0.9944, 0.3893], ["Ba", "1a", 0.3354, 0.3261, 0.1918], ["Ba", "1a", 0.3536, 0.3282, 0.8029], ["Ba", "1a", 0.6879, 0.6608, 0.5968], ["V", "1a", 0.0161, 0.9988, 0.6859], ["V", "1a", 0.354, 0.3287, 0.5017], ["V", "1a", 0.6445, 0.6654, 0.0973], ["V", "1a", 0.6898, 0.6624, 0.3203], ["V", "1a", 0.6953, 0.6581, 0.8735], ["O", "1a", 0.0209, 0.4937, 0.4024], ["O", "1a", 0.1836, 0.1468, 0.6054], ["O", "1a", 0.1884, 0.6604, 0.5972], ["O", "1a", 0.3649, 0.8163, 0.1938], ["O", "1a", 0.3695, 0.8191, 0.8017], ["O", "1a", 0.5198, 0.9956, 0.4009], ["O", "1a", 0.5222, 0.5083, 0.0001], ["O", "1a", 0.5236, 0.503, 0.393], ["O", "1a", 0.5312, 0.9618, 0.9992], ["O", "1a", 0.6899, 0.1587, 0.5962], ["O", "1a", 0.8185, 0.8084, 0.202], ["O", "1a", 0.829, 0.3641, 0.1948], ["O", "1a", 0.8533, 0.3276, 0.7932], ["O", "1a", 0.8628, 0.8279, 0.7911], ["O", "1a", 0.9656, 0.5178, 0.9904]], "relaxed_in": "r²SCAN+U (U = 1 eV on V)", "starting_structure": "a calculated one from the Materials Project"}, "values": {"electron_mass_mₑ": 9.7, "electron_masses_by_direction_mₑ": {"along a": 4.4, "at 23° from c": 21, "at 23° from the normal to the ac plane": 29}, "electron_density_of_states_mass_mₑ": 7.0, "effective_density_of_conduction_states_at_300_K_per_cm3": 4.6e+20, "distance_to_the_next_conduction_band_of_its_spin_eV": 0.01, "hole_mass_mₑ": 1.8, "hole_masses_by_direction_mₑ": {"along a": 0.61, "at 40° from the normal to the ab plane": "over 50", "at 41° from the normal to the ac plane": "over 50"}, "hole_density_of_states_mass_mₑ": 5.1, "effective_density_of_valence_states_at_300_K_per_cm3": 2.9e+20, "distance_to_the_next_valence_band_of_its_spin_eV": 0.13}, "ground_state": {"method": "r²SCAN+U", "program": "dft", "energy_above_hull_meV_per_atom": 63, "magnetic_order": "antiferromagnetic"}, "notes_on_the_results": {"notes": ["Holes: 0.61 mₑ along a, over 460 at 40° from the normal to the ab plane and over 460 at 41° from the normal to the ac plane, with a harmonic mean of 1.82. Their density-of-states mass, with all bands and valleys, is 5.08 mₑ. At the edge's own wavevector, the next band of its spin lies 0.24 eV lower. Among the states within 0.1 eV of the edge, that vertical distance falls to about 0.13 eV.", "The gap of these bands, 0.69 eV, is well under HSE06's, 1.62, but HSE06 can overstate the gaps of such compounds, so either may be the nearer.", "The magnetic cell is twice as large as the crystal's primitive cell. That folds the bands, so the next band can be the same one, brought from another wavevector.", "The remaining notes are on the crystal's structure and ground state.", "The crystal's relaxation began in space group P-3m1 with 25 atoms in the primitive cell, and didn't keep that symmetry.", "The lowest calculated mixture of competing phases rests on the fitted energy of V, with which that metal's compounds are usually off by 0.1 eV for each of its atoms, and seldom by over 0.3. Alloys and other metal-rich compounds of V are left out in r²SCAN+U, and one of them might lower the mixture."]}, "run_times": {"this_property": ["r²SCAN+U single point with band energies, 8 runs (50 atoms, 64 k-points, spin-polarised): from 11 min (bands at 50 k-points) to 26 min (bands at 264 k-points) on 16 vCPUs, summing to 2.6 h.", "BoltzTraP2, band interpolation and Boltzmann transport (50 atoms, 26 bands, 569 irreducible k-points): 10 s on 4 vCPUs (Intel Xeon).", "Together these used 41 vCPU-hours."]}}